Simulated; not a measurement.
{"formula": "Sr2Mg3Cu2", "space_group": "C2/m", "property": "surface energy and work function", "of": {"face": "(0 0 1)", "terminations": ["Mg, with Cu at 1.47 Å beneath it as cut", "Cu, with Sr at 0.12 Å beneath it as cut"]}, "method": {"name": "r²SCAN on a slab", "program": "dft", "known_error": "In our r²SCAN tests, work functions were 0.2 eV too low on average and up to 0.7 (37 faces of 16 crystals), and five elements' mean surface energies within 21% of measurement; compounds' are untested."}, "notes": ["The surface stress is rough: in our test on one face of a metal, it went from 0.8 to 1.9 N/m with the mesh and the thickness.", "The cut breaks 12.0 Sr–Mg (3.61 to 3.66 Å), 8.0 Mg–Cu (2.76 Å), 8.0 Sr–Cu (3.45 Å), 8.0 Sr–Sr (3.97 Å), 4.0 Cu–Cu (3.34 Å) and 4.0 Mg–Mg (3.08 Å) bonds per nm², for the two new faces together.", "The slab's two sides differ, so its energy and stress are their means, and any pair of numbers is in the order of the terminations.", "The slab is bare and stoichiometric. A learned potential (PET-OMat) chose its cut and starting positions, from which r²SCAN relaxed it, with its middle held. A reconstruction may have been missed, and no other thickness was tried."], "structure": {"cell": {"a": 11.353, "b": 4.404, "c": 8.01, "beta": 117.18}, "sites": [["Sr", "4i", 0.3623, 0, 0.2227], ["Mg", "2a", 0, 0, 0], ["Mg", "4i", 0.1468, 0, 0.4318], ["Cu", "4i", 0.364, 0, 0.7937]], "relaxed_in": "r²SCAN", "starting_structure": "a calculated one from the Alexandria database", "slab": {"atoms": 14, "thickness_A": 14.3, "surface_cell": {"a": 4.4, "b": 6.09, "gamma": 111.2}}}, "values": {"mean_surface_energy_J_per_m2": 0.73, "work_function_eV": [3.25, 2.63], "mean_tensile_surface_stress_averaged_over_directions_N_per_m": 0.6, "outer_atoms_move_out_from_slab_middle_A": [{"Mg": -0.13}, {"Cu": -0.36}]}, "ground_state": {"method": "r²SCAN", "program": "dft", "energy_above_hull_meV_per_atom": 45, "magnetic_order": "none"}, "notes_on_the_results": {"notes": ["Another cut of this face gives 0.71 J/m²."]}, "run_times": {"this_property": ["The learned potential PET-OMat, first guess at the structure, which DFT may not use (7 atoms): 9 s on 4 vCPUs (AMD EPYC).", "The learned potential PET-OMat, screening and relaxations of candidate slabs, 3 runs (at most 112 atoms): from 26 s (1 face) to 1.8 min (14 faces) on 16 vCPUs, summing to 2.8 min.", "r²SCAN relaxation in a fixed cell, 5 runs (cell with vacuum): from 38 s (14 atoms, 81 k-points, 3 steps) to 2.1 min (28 atoms, 36 k-points, 4 steps) on 16 vCPUs, summing to 6.1 min.", "r²SCAN single point, 10 runs: from 22 s (7 atoms, 1,092 k-points) to 3.0 min (42 atoms, 52 k-points, cell with vacuum) on 16 vCPUs, summing to 13 min.", "Together these used 5.9 vCPU-hours.", "These runs were for 5 cuts of its faces together."]}}